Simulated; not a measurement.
{"formula": "Hg4OF6", "space_group": "P6_3mc", "property": "Bader charges", "method": {"name": "r²SCAN, with Bader's analysis of the density", "program": "our DFT code", "known_error": "In our tests on over 100 crystals, our DFT code's and VASP's mean charges of an element differed by 0.01 e in the median, and by about 0.3 e at most, in perchlorates, where our DFT code's match a calculation with all the electrons."}, "notes": ["A Bader charge is not an oxidation state: in a salt it's usually smaller, and in an alloy it also counts how the atoms share the space.", "Our own script averages the atoms' charges, and gives any maximum of the density on a bond between two like atoms of a non-metal or metalloid to those atoms.", "The values leave out spin–orbit coupling.", "The remaining notes are on the crystal's structure and ground state.", "With spin–orbit coupling a gap in r²SCAN is usually too narrow, so it needn't be nearer the real one than the gap without."], "values": {"mean_charges_e": {"Hg": 1.28, "O": -0.89, "F": -0.7}, "mean_basin_volumes_Å3": {"Hg": 17.6, "O": 10.2, "F": 12.9}}, "structure": {"cell": {"a": 7.768, "c": 6.041}, "sites": [["Hg", "2b", "1/3", "2/3", 0], ["Hg", "6c", 0.1823, 0.8177, 0.474], ["O", "2b", "1/3", "2/3", 0.349], ["F", "6c", 0.1269, 0.8731, 0.0764], ["F", "6c", 0.4613, 0.5387, 0.7495]], "relaxed_in": "r²SCAN", "starting_structure": "a measured one from the Crystallography Open Database"}, "ground_state": {"method": "r²SCAN", "program": "our DFT code", "energy_above_hull_meV_per_atom": 0, "magnetic_order": "none"}, "notes_on_the_results": {"notes": ["The remaining notes are on the crystal's structure and ground state.", "At its size, the gap in r²SCAN is typically 20 to 40% too narrow, by our tests, and can be under half the real one."]}, "run_times": {"this_property": ["Our DFT code, r²SCAN single point with Bader charges (22 atoms, 150 k-points): 50 s on 4 vCPUs (AMD EPYC)."]}}